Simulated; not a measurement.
{"formula": "K4La3US8", "space_group": "R-3m", "property": "relaxed structure and formation energy", "method": {"name": "r²SCAN+rVV10", "program": "dft", "known_error": "On compounds of Pa to Cm in our tests, with or without rVV10, it missed over 50 measured formation enthalpies by 0.07 to 0.08 eV per atom and 147 volumes by 2.2% on average. Its competing phases and elements may have used any of our builds. Put on one zero, their energies agreed within 0.13 meV per atom in nine of ten, but about one magnetic run in fifty ended in another state."}, "notes": ["A learned potential took the relaxation's first steps, and DFT finished it. No distortion of lower symmetry was looked for, except any that an order of spins or orbitals brings, so the crystal may be unstable against one.", "The values with spin–orbit coupling rest on a further run, with no atom moved and the spins started along c. All the others leave it out. With Pa to Cm we haven't tested the coupling's effect on the formation energy against measurement, and it can differ much between functionals and between programs.", "The hull is built from a list of measured and predicted phases of these elements, in the same method. Most of those were relaxed by a learned potential and then loosely by DFT, which in a few left the potential's cell as it was.", "In our tests the cohesive energies of Th to Cm missed by up to 1 eV per atom.", "A label such as K1 counts that element's sites, in the structure's order.", "The formation energy is relative to bcc K, double hcp La, α-U and orthorhombic S₈.", "Our list of phases has no other structure of this formula, so none was compared.", "A partly filled 5f shell has several states in r²SCAN, and a calculation can end in one that is up to 0.1 eV per atom above the lowest, with another gap and another ranking of the magnetic orders.", "The moments on uranium are the spins alone, without the orbital moment, which opposes the spin and is usually as large or larger. The real moments on uranium, and their order, may be quite different, or they may vanish.", "Uranium has no stable isotope, so this crystal is radioactive.", "Whether the band gap is direct is left open, since the calculated cell, of 32 atoms, is nearly 8 copies of a smaller one, whose bands it folds together. r²SCAN puts the filled 5f levels of uranium too high and the empty ones too low, so the real gap may be much wider than r²SCAN's.", "With spin–orbit coupling a gap in r²SCAN+rVV10 is usually too narrow, so it needn't be nearer the real one than the gap without.", "r²SCAN+rVV10 can choose the wrong magnetic order, or give one to a crystal that really has none."], "caution": "Some of these results are doubtful; see the notes after them.", "structure": {"cell": {"a": 8.475, "c": 21.807}, "sites": [["K", "3a", 0, 0, 0], ["K", "9e", 0.5, 0, 0], ["La", "9d", 0.5, 0, 0.5], ["U", "3b", 0, 0, 0.5], ["S", "6c", 0, 0, 0.2378], ["S", "18h", 0.1634, 0.8366, 0.5702]], "relaxed_in": "r²SCAN+rVV10", "before_relaxation": {"source": "a calculated one from the Alexandria database", "space_group": "R-3m", "cell": {"a": 8.492, "c": 22.117}, "sites": [["K", "3a", 0, 0, 0], ["K", "9e", 0.5, 0, 0], ["La", "9d", 0.5, 0, 0.5], ["U", "3b", 0, 0, 0.5], ["S", "6c", 0, 0, 0.2367], ["S", "18h", 0.1614, 0.8386, 0.5686]]}}, "values": {"formation_energy_eV_per_atom": -2.094, "energy_above_hull_meV_per_atom": 4, "cohesive_energy_eV_per_atom": 5.03, "band_gap_eV": 0.39, "density_g_per_cm3": 3.92, "volume_Å3_per_atom": 28.26, "magnetic_order": "antiferromagnetic", "kind_of_order_is_decided_in_this_method": false, "net_moment_μB_per_formula_unit": 0.0, "formation_energy_with_spin_orbit_eV_per_atom": -2.088, "band_gap_with_spin_orbit_eV": 0.28, "dimensions_of_bonding": 3, "is_polar": false, "nearest_neighbours_Å": {"U–S": 2.85, "La–S": 2.9, "K–S": 3.21}, "neighbours": {"K1": "6 S at 3.26 Å [KS₆ octahedron, angles 83 to 97°]", "K2": "6 S at 3.21 Å [KS₆ octahedron, angles 81 to 99°]", "La": "6 S (2 at 2.90 and 4 at 2.91 Å) [LaS₆ octahedron, angles 84 to 96°]", "U": "6 S at 2.85 Å [US₆ octahedron, angles 86 to 94°]", "S1": "3 La at 2.90 Å and 3 K at 3.21 Å", "S2": "1 U at 2.85 Å, 2 La at 2.91 Å and 3 K (2 at 3.21 and 1 at 3.26 Å)"}, "lowest_mixture_of_other_formulas": [{"formula": "KLaS2", "space_group": "R-3m", "share_of_atoms": 0.75, "formation_energy_eV_per_atom": -2.205, "structure_is_from": "the Materials Project"}, {"formula": "KUS2", "space_group": "R-3m", "share_of_atoms": 0.25, "formation_energy_eV_per_atom": -1.777, "structure_is_from": "Alexandria"}], "energy_above_that_mixture_meV_per_atom": 4}, "notes_on_the_results": {"notes": ["Through its 6 S, La shares edges with 4 La and 2 U. Through its 6 S, U shares edges with 6 La. That count leaves out K.", "The magnetic order is undecided, since the lowest states are too close to rank with confidence. The spins lie 8.5 Å or more apart and hardly couple, so they would be paramagnetic at all but the lowest temperatures.", "The gap depends on the order: in r²SCAN+rVV10 and on the same k-points, another state, with a net moment of 3.0 μB per formula unit, has a gap that is 0.10 eV narrower.", "Spin–orbit coupling changes the gap by at most a third, and on average narrows the direct gaps by under a third of the least one, so the bands are taken not to be inverted by it. Its band edges weren't searched for again with spin–orbit coupling, so its gap with that may be too wide."]}, "run_times": {"relaxation_and_ground_state": ["The learned potential PET-OMat, first guess at the structure, which DFT may not use (16 atoms): 10 s on 4 vCPUs (Intel Xeon).", "r²SCAN+rVV10 single point (16 atoms, 3×3×3 k-mesh, spin-polarised): 66 s on 4 vCPUs (Intel Xeon).", "r²SCAN+rVV10 single point, 9 runs (spin-polarised): from 24 s (16 atoms, 50 k-points, light settings) to 7.2 min (32 atoms, 64 k-points) on 16 vCPUs, summing to 20 min.", "r²SCAN+rVV10 relaxation, 2 runs (spin-polarised): 1.8 min (32 atoms, 24 k-points, 2 steps) and 2.3 min (16 atoms, 50 k-points, 6 steps) on 16 vCPUs.", "r²SCAN+rVV10 single point (16 atoms, 50 k-points, light settings): 14 s on 4 vCPUs (Intel Xeon).", "r²SCAN+rVV10 single point with band energies, 3 runs (32 atoms, spin-polarised): from 1.9 min (18 k-points, bands at 13 k-points) to 5.3 min (64 k-points, bands at 78 k-points) on 16 vCPUs (Intel Xeon), summing to 11 min.", "r²SCAN+rVV10+SOC single point with band energies (32 atoms, 18 k-points, bands at 13 k-points): 6.1 min on 16 vCPUs (Intel Xeon).", "Together these used 11 vCPU-hours."]}}